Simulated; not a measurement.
{"formula": "Eu(CH3ON)2(HCO2)3", "space_group": "C2", "property": "electric field gradients and quadrupole couplings", "method": {"name": "r²SCAN", "program": "dft", "known_error": "In our tests on 74 crystals, none a known magnet or with a U, 83 quadrupole couplings lay typically 10% from the measured ones, but small ones can be far off, and in four salts with nearly degenerate d orbitals Fe's Mössbauer splittings were mostly 1.6 to 3 times too large."}, "notes": ["The gradients are for atoms at rest. Vzz is the tensor's principal value of largest size. A coupling is the size of eQVzz/h, for the isotope's tabulated quadrupole moment Q (Stone, IAEA, INDC(NDS)-0833, 2021). A site's number counts its element's sites in the structure's order.", "Spin–orbit coupling is left out, which can move the gradients at and beside Eu. In our tests it moved some heavy elements' by next to nothing, and Bi's in Bi₂Se₃ by over half.", "The gradients are those of the magnetic state, whose order, uneven filling of the orbitals or slight distortion can give a site a gradient or an asymmetry that the structure's symmetry forbids. Where it makes a site's atoms differ, the largest is given. An NQR line leaves out the hyperfine field of that order, which would split it.", "Our tests had no ²H, and no ¹⁴N in a molecule. Where water or a CH₃, NH₃ or NH₄ group turns, a measured coupling is an average, and can be far smaller.", "The remaining notes are on the crystal's structure and ground state.", "r²SCAN puts Eu's filled 4f levels too high, which narrows the gap of a compound of divalent Eu or closes it, and its volume can be 5% too small. It also binds trivalent Eu too weakly, by about 0.6 eV for each Eu atom beyond its usual error, in our test against measurement.", "Beside the open 4f shell of trivalent Ce, Eu or Yb, the gap in r²SCAN usually opens at the 4f levels, and was 4 to 8 times too narrow in our tests on five oxides.", "r²SCAN can choose the wrong magnetic order, or give one to a crystal that really has none."], "caution": "The crystal's structure or ground state is in some doubt; see the notes after the results.", "values": {"sites": {"N": {"Vzz_1e21_V_per_m2": -5.34, "asymmetry": 0.25, "Vzz_axis": "at 89° to the line to its nearest atom, an H", "isotope": "14N", "quadrupole_coupling_size_MHz": 2.64, "highest_NQR_line_MHz": 2.15}, "H1": {"Vzz_1e21_V_per_m2": 2.61, "asymmetry": 0.06, "isotope": "2H", "quadrupole_coupling_size_MHz": 0.181, "highest_NQR_line_MHz": 0.138}, "H2": {"Vzz_1e21_V_per_m2": 2.61, "asymmetry": 0.07, "isotope": "2H", "quadrupole_coupling_size_MHz": 0.18, "highest_NQR_line_MHz": 0.138}, "H3": {"Vzz_1e21_V_per_m2": 3.41, "asymmetry": 0.15, "isotope": "2H", "quadrupole_coupling_size_MHz": 0.236, "highest_NQR_line_MHz": 0.186}, "H4": {"Vzz_1e21_V_per_m2": 2.54, "asymmetry": 0.04, "isotope": "2H", "quadrupole_coupling_size_MHz": 0.175, "highest_NQR_line_MHz": 0.133}, "H5": {"Vzz_1e21_V_per_m2": 3.17, "asymmetry": 0.16, "isotope": "2H", "quadrupole_coupling_size_MHz": 0.219, "highest_NQR_line_MHz": 0.173}, "Eu": {"Vzz_1e21_V_per_m2": null}, "C1": {"Vzz_1e21_V_per_m2": 4.52, "asymmetry": 0.56}, "C2": {"Vzz_1e21_V_per_m2": 3.97, "asymmetry": 0.44}, "C3": {"Vzz_1e21_V_per_m2": 4.17, "asymmetry": 0.44}, "O1": {"Vzz_1e21_V_per_m2": -11.8, "asymmetry": 0.58, "isotope": "17O", "quadrupole_coupling_size_MHz": 7.28, "highest_NQR_line_MHz": 2.07}, "O2": {"Vzz_1e21_V_per_m2": -12.3, "asymmetry": 0.69, "isotope": "17O", "quadrupole_coupling_size_MHz": 7.62, "highest_NQR_line_MHz": 2.12}, "O3": {"Vzz_1e21_V_per_m2": -12.3, "asymmetry": 0.46, "isotope": "17O", "quadrupole_coupling_size_MHz": 7.64, "highest_NQR_line_MHz": 2.21}, "O4": {"Vzz_1e21_V_per_m2": -11.6, "asymmetry": 0.67, "isotope": "17O", "quadrupole_coupling_size_MHz": 7.15, "highest_NQR_line_MHz": 2.0}}}, "structure": {"cell": {"a": 11.521, "b": 7.176, "c": 6.582, "beta": 108.89}, "sites": [["N", "4c", 0.1499, 0, 0.9699], ["H", "2a", 0, 0.5902, 0], ["H", "4c", 0.0132, 0.9682, 0.6871], ["H", "4c", 0.123, 0.1345, 0.9692], ["H", "4c", 0.1941, 0.1663, 0.3824], ["H", "4c", 0.2172, 0.9455, 0.0975], ["Eu", "2b", 0, 0.5179, 0.5], ["C", "2a", 0, 0.4378, 0], ["C", "4c", 0.0892, 0.8959, 0.8057], ["C", "4c", 0.2435, 0.2309, 0.5386], ["O", "4c", 0.0052, 0.3554, 0.8338], ["O", "4c", 0.1129, 0.7297, 0.7813], ["O", "4c", 0.1453, 0.6953, 0.3754], ["O", "4c", 0.182, 0.3367, 0.6182]], "relaxed_in": "r²SCAN", "starting_structure": "a measured one from the Crystallography Open Database"}, "ground_state": {"method": "r²SCAN", "program": "dft", "energy_above_hull_meV_per_atom": 128, "magnetic_order": "ferromagnetic", "kind_of_order_is_decided_in_this_method": false}, "notes_on_the_results": {"notes": ["In 10²¹ V/m², Vzz comes out as +7.23 (asymmetry 0.14) at Eu. That isn't given as a value, since the f shell isn't half full, and this calculation can't be relied on for which of its orbitals are filled.", "By Löwdin's projections, N's p orbital along the axis of Vzz holds 1.57 electrons, and the two across it 1.30 each on average. These counts move charge from anions to cations, so they compare only between sites with like neighbours, and to about 0.03 electron. In our tests such counts followed large changes of a gradient, but not always those of about 10%.", "The remaining notes are on the crystal's structure and ground state.", "Its Eu has a moment of about 6 μB, which marks it as trivalent, or nearly so. The real trivalent ion has no moment in its ground state, since its orbital moment, which is left out here, cancels its spin. r²SCAN also puts its one empty majority-spin 4f level at or just above the Fermi level, which closes any real gap or makes it far too narrow.", "The magnetic order is undecided, since the lowest states are too close to rank with confidence.", "The gap depends on the order: in r²SCAN and on the same k-points, another state, with opposed spins and no net moment, has a gap that is 0.06 eV wider."]}, "run_times": {"this_property": ["r²SCAN single point with electric field gradients (25 atoms, 160 k-points, spin-polarised): 62 s on 16 vCPUs (Intel Xeon).", "r²SCAN single point (25 atoms, 160 k-points, spin-polarised): 82 s on 16 vCPUs (Intel Xeon).", "Together these used 38 vCPU-minutes."]}}